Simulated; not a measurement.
{"material": "P6₃/mmc Sr(0001) on P6₃mc MoN(11-20)", "family": "joints between two conductors", "design": {"substrate": "MoN", "film": "Sr", "fit": 1}, "method": "One abrupt interface between two stoichiometric slabs in vacuum, at 0 K, with the film strained to the substrate. Each crystal was relaxed beforehand in r²SCAN+rVV10 in VASP. The learned potential PET-MAD ranked its faces and endings, and with D3 chose the arrangement, and but for a ferromagnet set the film's thinning and inner displacements and each slab's far face, which DFT holds as they are. r²SCAN+rVV10 in our DFT code (PAW, 480 eV, dipole correction) relaxed up to 6 Å on each side of the interface, and the same atoms of each slab alone, for up to three pairs of endings. The values are those of the pair with the highest work of separation less what its two cuts cost in the potential.", "check_against_measurements": {"summary": "The works were compared with published values for 30 pairs. The 6 pairs of solid elements, whose values rest on estimated surface energies, were 0.27 J/m² off (root mean square), but the 24 of a metal on a carbide, nitride or boride, mostly measured as liquid drops and then raised by 28% (the median by which the solid metals' calculated surface energies exceed their liquids' measured surface tensions), were 1.3 J/m² too high on average, and their differences hardly beat predicting none (1.15 against 1.26 J/m²). The work functions of 41 faces, nearly all of elements, were 0.31 eV off, and 0.11 eV too low on average. Works between other compounds, and the distance, are unchecked. About a fifth of the library was added after this comparison: most of its magnets, ordered alloys and semimetals, every crystal of over 24 atoms, and those with Pr, Nd or a noble gas.", "properties": {"work of separation": {"bar": "missed, with an error in a change of 1.18 J/m², against a bar of 0.45 and 1.44 for predicting no change", "least_change_taken_as_resolved": "1.45 J/m²"}, "contact potential": {"bar": "missed, with an error in a change of 0.41 eV, against a bar of 0.30 and 0.82 for predicting no change", "least_change_taken_as_resolved": "0.45 eV"}}}, "known_limit": "Where a line on other endings gives only their values, their warnings weren't printed. Such an ending may have a field, charge in its bands, next to no gap or rearranged atoms, as about half of those in a test of junctions did.", "warnings": ["Nothing tests whether the two crystals would react, or whether this interface could be grown. Other faces, endings or oxygen contents can give very different values."], "substrate": {"formula": "MoN", "space_group": "P6_3mc", "lattice_lengths_A": [5.733, 5.733, 5.637], "face": "(11-20)", "cells_in_the_ending": 1, "outer_planes_before_relaxing": "Mo₄N₄, Mo₄N₄ at 1.4 Å, Mo₄N₄ at 2.9 Å", "bare_work_function_eV": 4.13}, "film": {"formula": "Sr", "space_group": "P6_3/mmc", "lattice_lengths_A": [4.275, 4.275, 7.102], "face": "(0001)", "cells_in_the_ending": 1, "outer_planes_before_relaxing": "Sr, Sr at 3.6 Å", "bare_work_function_eV": 2.8}, "fit": "7 cells of Sr(0001) on 2 of MoN(11-20), with [1-540] along [0001], in 112.0 Å² and 188 atoms; the film is strained by +1.4% and −0.3% in the plane and −0.2% along its normal", "values": {"work_of_separation_J_per_m2": 2.19, "shortest_distance_across_A": 2.4, "contact_potential_eV": -1.33}, "standard_errors": {"work_of_separation_J_per_m2": 0.01, "shortest_distance_across_A": 0.01}, "definitions": {"work_of_separation_J_per_m2": "The energy to part the interface into two relaxed slabs, with the film still strained.", "shortest_distance_across_A": "The shortest distance between an atom of the substrate and one of the film.", "contact_potential_eV": "The film's work function less the substrate's, on the bare faces that join.", "standard_errors": "Rough allowances for tied endings, a field in a slab or charge in r²SCAN's bands. They aren't statistical, and leave out the method's own error."}, "search": ["the learned potential PET-MAD, with D3's dispersion, relaxed 64 placings of 3 pairs of endings, and has a work of separation of 1.95 J/m² for this one", "MoN ends, before relaxing and in one cell of its face, in Mo₄N₄, Mo₄N₄ at 1.4 Å, Mo₄N₄ at 2.9 Å", "Sr ends, before relaxing and in one cell of its face, in Sr, Sr at 3.6 Å"], "other_endings": ["in the same DFT with MoN ending in Mo₄N₄, Mo₄N₄ at 1.5 Å, Mo₄N₄ at 3.0 Å, which ranks 0.01 J/m² behind: contact potential −1.32 eV and work of separation 2.17 J/m²", "in the same DFT with MoN ending in Mo₂N₂, Mo₄N₄ at 1.5 Å, Mo₄N₄ at 3.0 Å, which ranks 0.21 J/m² behind: contact potential −1.52 eV and work of separation 2.02 J/m²", "another pair of endings ties with the first, in this ranking or in the potential's alone, so its values could have come first"], "bonding": "shortest distance across 2.40 Å (Sr–N, the film's atom first); contacts within 1.17 times their covalent radii and 0.7 Å of both atoms' shortest: Sr–N 8.9 per nm² at 2.40–2.92 Å, Sr–Mo 4.5 per nm² at 2.97–3.43 Å", "structure": {"cell_A": [[-11.274, 0.0, 0.0], [-5.637, -9.93, 0.0], [0.0, 0.0, 40.32]], "symbols": "Mo Mo N N N N Mo Mo Mo Mo Mo Mo N N N N Mo Mo N N N N Mo Mo Mo Mo Mo Mo N N N N Mo Mo N N N N Mo Mo Mo Mo Mo Mo N N N N Mo Mo N N N N Mo Mo Mo Mo Mo Mo N N N N Mo Mo N N N N Mo Mo Mo Mo Mo Mo N N N N Mo Mo N N N N Mo Mo Mo Mo Mo Mo N N N N Mo Mo N N N N Mo Mo Mo Mo Mo Mo N N N N Mo Mo N N N N Mo Mo Mo Mo Mo Mo N N N N Mo Mo N N N N Mo Mo Mo Mo Mo Mo N N N N Mo Mo N N N N Mo Mo Mo Mo Mo Mo N N N N Sr Sr Sr Sr Sr Sr Sr Sr Sr Sr Sr Sr Sr Sr Sr Sr Sr Sr Sr Sr Sr Sr Sr Sr Sr Sr Sr Sr", "substrate_atoms": 160, "positions_from_the_learned_potential_A": [[-8.42, -2.4, 7.54], [-11.25, -7.54, 7.54], [-7.0, -5.94, 7.35], [-9.82, -3.99, 7.35], [-7.01, -0.96, 7.34], [-9.82, -8.97, 7.34], [-8.42, -7.39, 7.57], [-11.24, -2.55, 7.57], [-8.46, -0.05, 8.64], [-11.28, -9.89, 8.64], [-11.27, -4.92, 8.66], [-8.45, -5.02, 8.65], [-9.93, -6.6, 8.76], [-7.11, -3.34, 8.76], [-9.91, -1.63, 8.78], [-7.09, -8.31, 8.78], [-8.46, -7.34, 10.18], [-11.28, -2.59, 10.18], [-6.98, -0.83, 10.16], [-9.79, -9.11, 10.16], [-7.0, -5.79, 10.14], [-9.81, -4.15, 10.14], [-8.46, -2.42, 10.26], [-11.28, -7.52, 10.26], [-8.45, -5.02, 11.55], [-5.63, -4.91, 11.55], [-11.27, -9.79, 11.59], [-8.45, -0.14, 11.59], [-9.99, -1.66, 11.61], [-7.17, -8.28, 11.61], [-9.86, -6.62, 11.62], [-7.04, -3.31, 11.62], [-8.45, -2.42, 12.92], [-11.26, -7.51, 12.92], [-7.0, -5.79, 13.04], [-9.82, -4.14, 13.04], [-7.0, -0.83, 13.04], [-9.82, -9.1, 13.04], [-8.45, -7.38, 13.15], [-11.26, -2.55, 13.15], [-8.48, -0.0, 14.47], [-5.66, -0.0, 14.47], [-11.26, -4.83, 14.47], [-8.45, -5.1, 14.47], [-10.0, -6.62, 14.47], [-7.18, -3.31, 14.47], [-9.82, -1.65, 14.47], [-7.0, -8.28, 14.47], [-8.46, -7.37, 15.81], [-11.27, -2.57, 15.81], [-7.0, -0.83, 15.89], [-9.82, -9.09, 15.89], [-7.0, -5.79, 15.88], [-9.81, -4.15, 15.89], [-8.46, -2.42, 16.02], [-11.27, -7.5, 16.01], [-8.44, -4.96, 17.32], [-5.62, -4.95, 17.26], [-11.28, -9.8, 17.29], [-8.47, -0.12, 17.28], [-10.0, -1.67, 17.34], [-7.17, -8.26, 17.36], [-9.82, -6.63, 17.34], [-7.02, -3.3, 17.33], [-8.45, -2.45, 18.69], [-11.28, -7.47, 18.69], [-7.0, -5.83, 18.73], [-9.85, -4.08, 18.73], [-6.99, -0.86, 18.71], [-9.81, -9.04, 18.72], [-8.42, -7.42, 19.0], [-11.28, -2.53, 19.04], [-2.86, -0.05, 20.0], [-5.63, -9.85, 20.01], [-11.32, -4.9, 19.99], [-8.48, -5.03, 19.95], [-9.94, -6.49, 20.07], [-7.1, -3.31, 20.25], [-9.84, -1.55, 20.09], [-7.01, -8.35, 20.21], [-2.79, -2.4, 7.54], [-5.61, -7.54, 7.54], [-12.64, -5.94, 7.35], [-4.18, -3.99, 7.35], [-1.37, -0.96, 7.34], [-15.46, -8.97, 7.34], [-14.06, -7.39, 7.57], [-5.6, -2.55, 7.57], [-2.83, -0.05, 8.64], [-5.64, -9.89, 8.64], [-5.63, -4.92, 8.66], [-14.09, -5.02, 8.65], [-4.3, -6.6, 8.76], [-12.75, -3.34, 8.76], [-4.27, -1.63, 8.78], [-12.73, -8.31, 8.78], [-14.1, -7.34, 10.18], [-5.64, -2.59, 10.18], [-1.34, -0.83, 10.16], [-15.43, -9.11, 10.16], [-12.63, -5.79, 10.14], [-4.17, -4.15, 10.14], [-2.82, -2.42, 10.26], [-5.64, -7.52, 10.26], [-14.08, -5.02, 11.55], [-11.27, -4.91, 11.55], [-5.63, -9.79, 11.59], [-2.81, -0.14, 11.59], [-4.36, -1.66, 11.61], [-12.81, -8.28, 11.61], [-4.22, -6.62, 11.62], [-12.67, -3.31, 11.62], [-2.81, -2.42, 12.92], [-5.63, -7.51, 12.92], [-12.64, -5.79, 13.04], [-4.18, -4.14, 13.04], [-1.36, -0.83, 13.04], [-15.46, -9.1, 13.04], [-14.08, -7.38, 13.15], [-5.63, -2.55, 13.15], [-2.84, -0.0, 14.47], [-0.03, -0.0, 14.47], [-5.63, -4.83, 14.47], [-14.08, -5.1, 14.47], [-4.36, -6.62, 14.47], [-12.81, -3.31, 14.47], [-4.18, -1.65, 14.47], [-12.64, -8.28, 14.47], [-14.09, -7.36, 15.82], [-5.64, -2.56, 15.81], [-1.35, -0.82, 15.91], [-15.47, -9.1, 15.9], [-12.63, -5.79, 15.88], [-4.16, -4.13, 15.87], [-2.81, -2.41, 16.02], [-5.64, -7.51, 16.02], [-14.07, -4.96, 17.3], [-11.26, -4.95, 17.31], [-5.64, -9.81, 17.33], [-2.81, -0.11, 17.32], [-4.34, -1.64, 17.31], [-12.81, -8.26, 17.33], [-4.21, -6.62, 17.35], [-12.64, -3.29, 17.36], [-2.81, -2.42, 18.7], [-5.63, -7.5, 18.73], [-12.67, -5.81, 18.74], [-4.19, -4.06, 18.69], [-1.35, -0.84, 18.78], [-15.44, -9.05, 18.73], [-14.09, -7.39, 18.93], [-5.62, -2.48, 18.89], [-8.47, -0.07, 19.91], [-11.31, -9.81, 19.92], [-5.69, -4.77, 19.92], [-2.89, -5.07, 19.98], [-4.32, -6.56, 20.24], [-12.82, -3.41, 20.18], [-4.22, -1.53, 20.07], [-12.68, -8.35, 20.15], [-11.88, -2.48, 32.98], [-1.38, -0.12, 29.54], [-11.85, -2.46, 26.26], [-1.31, -0.25, 22.96], [-12.69, -6.74, 32.98], [-13.46, -4.37, 29.54], [-12.69, -6.72, 26.11], [-12.8, -4.08, 22.71], [-4.63, -3.9, 32.98], [-5.41, -1.54, 29.54], [-4.66, -3.95, 25.97], [-5.24, -2.26, 22.18], [-5.44, -8.15, 32.98], [-6.21, -5.79, 29.54], [-5.47, -8.1, 26.15], [-6.28, -6.76, 22.1], [-8.66, -5.32, 32.98], [-9.43, -2.95, 29.54], [-8.72, -5.3, 25.81], [-9.08, -2.67, 22.13], [-9.47, -9.57, 32.98], [-10.24, -7.21, 29.54], [-9.55, -9.63, 26.04], [-10.23, -7.51, 22.23], [-7.86, -1.06, 32.98], [-14.26, -8.63, 29.54], [-7.93, -0.98, 25.88], [-14.11, -7.83, 22.19]], "relaxed_positions_A": [[-8.42, -2.4, 7.54], [-11.25, -7.54, 7.54], [-7.0, -5.94, 7.35], [-9.82, -3.99, 7.35], [-7.01, -0.96, 7.34], [-9.82, -8.97, 7.34], [-8.42, -7.39, 7.57], [-11.24, -2.55, 7.57], [-8.46, -0.05, 8.64], [-11.28, -9.89, 8.64], [-11.27, -4.92, 8.66], [-8.45, -5.02, 8.65], [-9.93, -6.6, 8.76], [-7.11, -3.34, 8.76], [-9.91, -1.63, 8.78], [-7.09, -8.31, 8.78], [-8.46, -7.34, 10.18], [-11.28, -2.59, 10.18], [-6.98, -0.83, 10.16], [-9.79, -9.11, 10.16], [-7.0, -5.79, 10.14], [-9.81, -4.15, 10.14], [-8.46, -2.42, 10.26], [-11.28, -7.52, 10.26], [-8.45, -5.02, 11.55], [-5.63, -4.91, 11.55], [-11.27, -9.79, 11.59], [-8.45, -0.14, 11.59], [-9.99, -1.66, 11.61], [-7.17, -8.28, 11.61], [-9.86, -6.62, 11.62], [-7.04, -3.31, 11.62], [-8.45, -2.42, 12.92], [-11.26, -7.51, 12.92], [-7.0, -5.79, 13.04], [-9.82, -4.14, 13.04], [-7.0, -0.83, 13.04], [-9.82, -9.1, 13.04], [-8.45, -7.38, 13.15], [-11.26, -2.55, 13.15], [-8.48, 0.0, 14.47], [-5.66, 0.0, 14.47], [-11.26, -4.83, 14.47], [-8.45, -5.1, 14.47], [-10.0, -6.62, 14.47], [-7.18, -3.31, 14.47], [-9.82, -1.65, 14.47], [-7.0, -8.28, 14.47], [-8.45, -7.35, 15.82], [-11.26, -2.57, 15.82], [-6.99, -0.82, 15.9], [-9.8, -9.11, 15.9], [-6.98, -5.79, 15.88], [-9.8, -4.15, 15.89], [-8.45, -2.4, 16.03], [-11.27, -7.54, 16.03], [-8.47, -5.01, 17.3], [-5.65, -4.93, 17.28], [-11.29, -9.82, 17.32], [-8.48, -0.11, 17.31], [-10.01, -1.66, 17.35], [-7.19, -8.26, 17.38], [-9.83, -6.62, 17.35], [-7.03, -3.31, 17.35], [-8.47, -2.44, 18.68], [-11.29, -7.48, 18.67], [-6.98, -5.81, 18.75], [-9.82, -4.09, 18.74], [-6.97, -0.87, 18.74], [-9.79, -9.05, 18.77], [-8.43, -7.38, 19.0], [-11.29, -2.58, 18.97], [-2.94, -0.18, 20.04], [-5.73, -9.8, 19.99], [-11.31, -4.86, 20.0], [-8.5, -5.11, 19.98], [-9.98, -6.52, 20.1], [-7.12, -3.34, 20.24], [-9.92, -1.57, 20.14], [-7.06, -8.36, 20.26], [-2.79, -2.4, 7.54], [-5.61, -7.54, 7.54], [-12.64, -5.94, 7.35], [-4.18, -3.99, 7.35], [-1.37, -0.96, 7.34], [-15.46, -8.97, 7.34], [-14.06, -7.39, 7.57], [-5.6, -2.55, 7.57], [-2.83, -0.05, 8.64], [-5.64, -9.89, 8.64], [-5.63, -4.92, 8.66], [-14.09, -5.02, 8.65], [-4.3, -6.6, 8.76], [-12.75, -3.34, 8.76], [-4.27, -1.63, 8.78], [-12.73, -8.31, 8.78], [-14.1, -7.34, 10.18], [-5.64, -2.59, 10.18], [-1.34, -0.83, 10.16], [-15.43, -9.11, 10.16], [-12.63, -5.79, 10.14], [-4.17, -4.15, 10.14], [-2.82, -2.42, 10.26], [-5.64, -7.52, 10.26], [-14.08, -5.02, 11.55], [-11.27, -4.91, 11.55], [-5.63, -9.79, 11.59], [-2.81, -0.14, 11.59], [-4.36, -1.66, 11.61], [-12.81, -8.28, 11.61], [-4.22, -6.62, 11.62], [-12.67, -3.31, 11.62], [-2.81, -2.42, 12.92], [-5.63, -7.51, 12.92], [-12.64, -5.79, 13.04], [-4.18, -4.14, 13.04], [-1.36, -0.83, 13.04], [-15.46, -9.1, 13.04], [-14.08, -7.38, 13.15], [-5.63, -2.55, 13.15], [-2.84, 0.0, 14.47], [-0.03, 0.0, 14.47], [-5.63, -4.83, 14.47], [-14.08, -5.1, 14.47], [-4.36, -6.62, 14.47], [-12.81, -3.31, 14.47], [-4.18, -1.65, 14.47], [-12.64, -8.28, 14.47], [-14.08, -7.35, 15.83], [-5.63, -2.58, 15.82], [-1.36, -0.82, 15.9], [-15.46, -9.11, 15.9], [-12.6, -5.79, 15.88], [-4.16, -4.14, 15.88], [-2.81, -2.4, 16.04], [-5.64, -7.53, 16.06], [-14.11, -5.0, 17.29], [-11.29, -4.92, 17.32], [-5.67, -9.82, 17.33], [-2.84, -0.11, 17.35], [-4.36, -1.66, 17.35], [-12.82, -8.28, 17.34], [-4.21, -6.62, 17.36], [-12.66, -3.31, 17.36], [-2.83, -2.44, 18.69], [-5.64, -7.5, 18.72], [-12.66, -5.82, 18.74], [-4.17, -4.12, 18.73], [-1.36, -0.86, 18.79], [-15.44, -9.06, 18.75], [-14.1, -7.37, 18.92], [-5.63, -2.53, 18.91], [-8.56, -0.17, 19.94], [-11.4, -9.74, 19.97], [-5.69, -4.76, 19.97], [-2.89, -5.14, 20.01], [-4.32, -6.6, 20.27], [-12.8, -3.42, 20.16], [-4.29, -1.56, 20.13], [-12.74, -8.36, 20.16], [-11.82, -2.45, 33.06], [-1.31, -0.09, 29.62], [-11.78, -2.41, 26.31], [-1.23, -0.12, 23.01], [-12.62, -6.71, 33.06], [-13.39, -4.34, 29.62], [-12.6, -6.63, 26.14], [-12.98, -3.85, 22.66], [-4.57, -3.87, 33.06], [-5.34, -1.51, 29.62], [-4.56, -3.87, 26.01], [-5.39, -2.14, 22.26], [-5.37, -8.13, 33.06], [-6.14, -5.76, 29.62], [-5.39, -8.04, 26.21], [-6.22, -6.7, 22.15], [-8.59, -5.29, 33.06], [-9.37, -2.93, 29.62], [-8.59, -5.25, 25.79], [-9.09, -2.75, 22.17], [-9.4, -9.54, 33.06], [-10.17, -7.18, 29.62], [-9.45, -9.55, 26.06], [-10.22, -7.38, 22.33], [-7.79, -1.03, 33.06], [-14.2, -8.6, 29.62], [-7.84, -0.91, 25.89], [-14.09, -7.85, 22.23]], "largest_force_eV_per_A": 0.05}, "run_times": ["structure search with the learned potential PET-MAD and D3 (188 atoms): 428 s on 16 vCPUs (AMD EPYC).", "r²SCAN+rVV10 relaxation of a slab in our DFT code, 6 runs (160 to 188 atoms): 159 to 1,452 s each on 16 vCPUs (AMD EPYC, Intel Xeon).", "r²SCAN+rVV10 single point of a slab in our DFT code, 3 runs (188 atoms): 265 to 304 s each on 60 vCPUs (AMD EPYC).", "r²SCAN+rVV10 single point of a slab in our DFT code, 3 runs (160 atoms): 115 to 269 s each on 16 vCPUs (AMD EPYC, Intel Xeon).", "r²SCAN+rVV10 relaxation of a slab in our DFT code (28 atoms): 105 s on 16 vCPUs (Intel Xeon).", "r²SCAN+rVV10 single point of a slab in our DFT code (28 atoms): 94 s on 16 vCPUs (AMD EPYC)."]}